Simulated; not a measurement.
{"subject": "A step of wet etching: the Sc–O bond of Sc(OH)F(H₂O)–OSc(OH)₂(H₂O), attacked in water by HF₂⁻, with 3 further water molecules", "context": "The cluster is a free molecule that stands for one site of Sc₂O₃, with no lattice to hold it. A metal starts with at most four neighbours here, fewer than it has in many solids, and so may react far more easily than its film. Its levels include its uptake of water, which is taken to be fast, so they aren't like for like with a nonmetal's. It can take up only the case's own few waters, which it shares with any second metal, so it may still have too few. The etchant is met in buffered and dilute HF. Clusters and etchants are crossed systematically, so this needn't be a workable etch, and one step's rate isn't a film's etch rate.", "cluster_smiles": "[OH][Sc]([OH])(<-[OH2])[O:2][Sc:1]([OH])(<-[OH2])[F]", "etchant_smiles": "[F-:3].F", "numbered_atoms": "1 is the centre, 2 leaves it, and 3 or an atom like it attacks. Protons on N, O, S and halogens are free to move, so the names are of the starting forms.", "total_charge": -1, "method": {"search": "A learned potential (OrbMol-v2), with a correction for the solvent that we fitted to DFT, searched at random for the complexes, intermediates and saddles, with protons passing directly or by way of the other molecules. It kept only paths on which the named etchant breaks the named bond, though a water may bind the centre too, and which leave the cluster's other bonds whole. So an attack by another of the molecules, on another bond or on a capping group may be faster. It also left out structures with a further bridge to a metal, which can be much lower. Most of that search ran on a quicker network that we taught to copy the potential, which then refined the lowest. A second search tried more of the waters on each metal, and other ways of sharing them and their protons, at the minima and saddles of the likelier paths, and a third did so again at those that then seemed to decide the barrier. DFT converged those that seemed clearly lower, and ωB97M-V chose among them. B3LYP-D4 binds each of a metal's ligands about 10 kJ/mol more weakly than ωB97M-V. That, and its liking for H₃O⁺, were then allowed for in choosing those forms, the paths and the side wells. All structures are closed shells, so no path by way of radicals, or of the solid's own electrons and holes, was searched.", "structures_and_vibrations": "B3LYP-D4 in PySCF, in a C-PCM continuum of water with SMD's radii (but at least 2 Å for metals), then converged the lowest candidates, followed each saddle downhill to both its ends by relaxations in short steps, and gave the vibrations, by differences of its forces. Its basis is def2-SVP on H to F, and def2-TZVP on heavier atoms without the main groups' f functions, with diffuse functions on N, chalcogens and halogens. Every structure, vibration and energy here is from DFT or beyond. ", "energies": "Final energies are single points by PySCF, in the def2-TZVPD basis with density fitting, in SMD's continuum of water at 25 °C, with SMD18's radii for Br and I and at least 2 Å for each metal. Elements past Kr have def2's scalar-relativistic core potentials, and there is no other relativity, no spin–orbit coupling and no counterpoise correction. The second continuum is C-PCM, with 1.2 times the van der Waals radii (1.32 Å for H, and at least 2.4 Å for metals) and no surface tensions. The values in a vacuum are on the same structures. There most ions with two or more negative charges don't bind their last electrons, which only the basis holds in. CCSD(T) is a composite estimate of its basis limit in a vacuum, with ωB97M-V's solvation energy added: Hartree–Fock in quadruple zeta, MP2's correlation extrapolated from triple and quadruple zeta (both by PySCF), and Psi4's DLPNO-CCSD(T) less its local MP2 in triple zeta, with its normal cut-offs, but for a tight one on pairs and looser ones on triples. The bases are jun-cc-pV(n+d)Z for H, B to F and Al to Cl, cc-pwCVnZ for the d block, and aug-cc-pwCVnZ less its highest diffuse shell for the heavier p block, with core potentials from Cu on. The d block's outer cores and the heavier p block's d shells are correlated, and other cores are frozen. On 14 small reactions of ours, the local approximation was 0.014 eV (0.6% of their mean size) from canonical CCSD(T) on average, and at most 0.04 eV (3%), and bound every complex a little too weakly.", "charges_and_bond_orders": "Charges, Wiberg's bond orders (both in intrinsic atomic orbitals) and frontier levels are ωB97M-V's in SMD. Atoms are numbered by their lines in that point's own structure, and angles are in degrees.", "free_energies": "A free energy adds to each method's energy the zero-point and thermal terms of a rigid rotor and harmonic oscillator, with Grimme's free-rotor entropy for soft modes, at 1 mol/L. Each state is the lowest arrangement that was found for it, with no symmetry number or entropy of conformers, so values are for one bond. Changes of conformer and of hydrogen bonds, the moves of protons away from an intermediate's centre or within the reactants' and products' complexes, and a metal's uptake of water are all taken to be fast.", "barriers_and_rates": "The barrier is the largest rise in free energy along the path, from the separate reactants, their complex, or any intermediate that is reached before that rise's top. B3LYP-D4, with estimated thermal terms, judges which minima off the path are so reached. But where such a minimum seemed deep enough to raise the barrier, and its way in lay within about 30 kJ/mol of that top, ωB97M-V at 25 °C settles it for all methods. Every method's barrier is along the path that is lowest by ωB97M-V, which needn't be its own lowest. Rates are Eyring's, with no tunnelling or recrossing. The continuum is that of pure water at 25 °C at every temperature, which is a rough stand-in for a hot or concentrated bath, and its own entropy is counted in the energy. Bringing molecules together costs a gas's entropy here, so a barrier from the separate reactants probably grows too fast with temperature, by roughly 15 kJ/mol in 100 K, and these rates give no reliable activation energy."}, "known_errors": "These calculations missed their check against measurements, in every method. On 31 measured rates of molecules in water, ωB97M-V's barriers are 13 kJ/mol (17%) off on average, which is over a hundredfold in rate. It orders 49 of 53 clearly different pairs of molecules' rates rightly, but its differences are about as far off as the measured ones are large. Against 19 etch rates of Si, Ge and their compounds, each taken as one site's barrier, it's 27 kJ/mol (30%) off, and orders only 16 of 21 clear pairs rightly, so it doesn't predict selectivities. Its 22 activation energies are 30 kJ/mol (51%) too low on average. No molecule tested an oxidation, fluoride's attack on Si, or any bond of Si or Ge but Si–O, and nothing tested HfO₂, ZrO₂, a low-k film or any III–V compound but AlN. For metals, ωB97M-V's barriers are 15 kJ/mol (29%) too low on average for eight exchanges on dissolved Al and Ga. Against nine etch rates of metals' oxides they are 44 (54%) too low, and order only 8 of 14 clear pairs rightly. In our own tests, three new searches in place of the one, with an earlier and less thorough way of following them up, moved 102 barriers by 4 kJ/mol (6%) on average, 13 of them by over 10, and by at most 26. Converging and vibrating the structures again in a triple-zeta basis on every atom moved 21 smaller cases' barriers by 1.2 kJ/mol (1.4%) on average, and by at most 4. The forces leave out the grid's response. Adding it, on a finer grid, moved 34 structures' free energies by 0.3 kJ/mol on average (0.4% of a typical barrier), and by at most 3.", "separate_reactants": {"about": "The zero of every level is the cluster alone at 1 mol/L, and the etchant together with its waters at 1 mol/L, each in the continuum. The cluster's form has OH(Sc) and OH(Sc)(Sc) in place of the named form's O(Sc)(Sc) and OH₂(Sc), since none was found that is clearly lower by ωB97M-V. Its metal has taken up no more water there, so the other levels include any that it then binds. The etchant's waters are arranged as in a further search, for forms with fewer hydrogen bonds, whose softer vibrations lower the free energy. ", "cluster": {"centre": "Sc6", "centre's_charge": 1.51, "centre's_neighbours": [{"atoms": "Sc6–O5", "group": "OH(Sc), which leaves", "length_ang": 2.064, "bond_order": 0.48, "charge": -0.85, "hydrogen_bonds_accepted": 0}, {"atoms": "Sc6–O7", "group": "OH", "length_ang": 1.941, "bond_order": 0.8, "charge": -0.92, "hydrogen_bonds_accepted": 0, "angle_from_the_leaving_atom": 111}, {"atoms": "Sc6–O8", "group": "OH", "length_ang": 2.0, "bond_order": 0.62, "charge": -0.88, "hydrogen_bonds_accepted": 1, "angle_from_the_leaving_atom": 102}, {"atoms": "Sc6–F9", "group": "F", "length_ang": 1.921, "bond_order": 0.65, "charge": -0.63, "hydrogen_bonds_accepted": 0, "angle_from_the_leaving_atom": 110}], "highest_filled_eV": -10.914, "lowest_empty_eV": 0.464, "imaginary_modes_counted_as_real_per_cm": ["29i"]}, "etchant_with_its_waters": {"molecules": "HF₂⁻ + 3 H₂O", "highest_filled_eV": -11.33, "imaginary_modes_counted_as_real_per_cm": ["52i"]}}, "mechanism": "binding first: the metal takes a new group, beside its waters or in place of one, and the bond breaks afterwards", "lowest_path_found": [{"point": "the reactants' complex", "molecules": "Sc₂H₁₄O₉F⁺ + 2 F⁻", "free_energy_at_25_C_kJ_per_mol": {"ωB97M-V": -69.9, "PBE0-D3(BJ)": -55.7, "r²SCAN-D4": -75.3, "LC-ωPBE-D3(BJ)": -60.6, "ωB97M-V in C-PCM": -106.2}, "energy_without_thermal_terms_by_ωB97M-V_kJ_per_mol": -175.2, "centre": "Sc6", "centre's_charge": 1.4, "centre's_neighbours": [{"atoms": "Sc6–O5", "group": "OH(Sc), which leaves", "length_ang": 2.106, "bond_order": 0.46, "charge": -0.84, "hydrogen_bonds_accepted": 0}, {"atoms": "Sc6–O7", "group": "OH₂", "length_ang": 2.231, "bond_order": 0.31, "charge": -0.76, "hydrogen_bonds_accepted": 0, "angle_from_the_leaving_atom": 87}, {"atoms": "Sc6–O8", "group": "OH", "length_ang": 2.037, "bond_order": 0.59, "charge": -0.88, "hydrogen_bonds_accepted": 1, "angle_from_the_leaving_atom": 88}, {"atoms": "Sc6–F9", "group": "F", "length_ang": 1.946, "bond_order": 0.63, "charge": -0.63, "hydrogen_bonds_accepted": 0, "angle_from_the_leaving_atom": 99}, {"atoms": "Sc6–O13", "group": "OH₂", "length_ang": 2.223, "bond_order": 0.3, "charge": -0.78, "hydrogen_bonds_accepted": 0, "angle_from_the_leaving_atom": 90}, {"atoms": "Sc6–O14", "group": "OH₂", "length_ang": 2.209, "bond_order": 0.34, "charge": -0.75, "hydrogen_bonds_accepted": 0, "angle_from_the_leaving_atom": 171}]}, {"point": "saddle 1", "what": "Between the two ends of its descents, Sc6–F10 forms.", "unstable_mode_per_cm": "93i", "that_mode_mostly_changes": ["Sc6–F10"], "free_energy_at_25_C_kJ_per_mol": {"ωB97M-V": -57.5, "PBE0-D3(BJ)": -38.9, "r²SCAN-D4": -61.6, "LC-ωPBE-D3(BJ)": -46.3, "ωB97M-V in C-PCM": -89.6}, "energy_without_thermal_terms_by_ωB97M-V_kJ_per_mol": -157.7, "centre": "Sc6", "centre's_charge": 1.45, "centre's_neighbours": [{"atoms": "Sc6–O5", "group": "OH(Sc), which leaves", "length_ang": 2.043, "bond_order": 0.54, "charge": -0.84, "hydrogen_bonds_accepted": 0}, {"atoms": "Sc6–O7", "group": "OH₂", "length_ang": 2.167, "bond_order": 0.36, "charge": -0.75, "hydrogen_bonds_accepted": 0, "angle_from_the_leaving_atom": 86}, {"atoms": "Sc6–O8", "group": "OH₂", "length_ang": 2.213, "bond_order": 0.31, "charge": -0.76, "hydrogen_bonds_accepted": 0, "angle_from_the_leaving_atom": 151}, {"atoms": "Sc6–F9", "group": "F", "length_ang": 1.913, "bond_order": 0.69, "charge": -0.6, "hydrogen_bonds_accepted": 0, "angle_from_the_leaving_atom": 106}, {"atoms": "Sc6–F10", "group": "F", "length_ang": 3.009, "bond_order": 0.07, "charge": -0.71, "hydrogen_bonds_accepted": 2, "angle_from_the_leaving_atom": 99}, {"atoms": "Sc6–O13", "group": "OH", "length_ang": 2.011, "bond_order": 0.61, "charge": -0.88, "hydrogen_bonds_accepted": 1, "angle_from_the_leaving_atom": 90}]}, {"point": "intermediate 1", "what": "an intermediate with the bond whole, and a new group other than water on the metal", "molecules": "Sc₂H₁₄O₉F₂ + F⁻", "free_energy_at_25_C_kJ_per_mol": {"ωB97M-V": -117.3, "PBE0-D3(BJ)": -91.0, "r²SCAN-D4": -116.7, "LC-ωPBE-D3(BJ)": -102.5, "ωB97M-V in C-PCM": -157.6}, "energy_without_thermal_terms_by_ωB97M-V_kJ_per_mol": -220.0, "centre": "Sc6", "centre's_charge": 1.38, "centre's_neighbours": [{"atoms": "Sc6–O5", "group": "OH(Sc), which leaves", "length_ang": 2.124, "bond_order": 0.41, "charge": -0.87, "hydrogen_bonds_accepted": 0}, {"atoms": "Sc6–O7", "group": "OH", "length_ang": 2.063, "bond_order": 0.55, "charge": -0.9, "hydrogen_bonds_accepted": 1, "angle_from_the_leaving_atom": 88}, {"atoms": "Sc6–O8", "group": "OH₂", "length_ang": 2.257, "bond_order": 0.3, "charge": -0.76, "hydrogen_bonds_accepted": 0, "angle_from_the_leaving_atom": 82}, {"atoms": "Sc6–F9", "group": "F", "length_ang": 1.974, "bond_order": 0.58, "charge": -0.66, "hydrogen_bonds_accepted": 0, "angle_from_the_leaving_atom": 170}, {"atoms": "Sc6–F10", "group": "F", "length_ang": 1.968, "bond_order": 0.59, "charge": -0.65, "hydrogen_bonds_accepted": 0, "angle_from_the_leaving_atom": 92}, {"atoms": "Sc6–O13", "group": "OH₂", "length_ang": 2.265, "bond_order": 0.27, "charge": -0.76, "hydrogen_bonds_accepted": 0, "angle_from_the_leaving_atom": 88}]}, {"point": "saddle 2", "what": "Between the two ends of its descents, Sc6–F11 forms.", "unstable_mode_per_cm": "114i", "that_mode_mostly_changes": ["Sc6–F11"], "free_energy_at_25_C_kJ_per_mol": {"ωB97M-V": -79.5, "PBE0-D3(BJ)": -54.8, "r²SCAN-D4": -81.8, "LC-ωPBE-D3(BJ)": -62.3, "ωB97M-V in C-PCM": -117.0}, "energy_without_thermal_terms_by_ωB97M-V_kJ_per_mol": -199.0, "centre": "Sc6", "centre's_charge": 1.43, "centre's_neighbours": [{"atoms": "Sc6–O5", "group": "OH(Sc), which leaves", "length_ang": 2.098, "bond_order": 0.44, "charge": -0.87, "hydrogen_bonds_accepted": 0}, {"atoms": "Sc6–O8", "group": "OH₂", "length_ang": 2.276, "bond_order": 0.27, "charge": -0.75, "hydrogen_bonds_accepted": 0, "angle_from_the_leaving_atom": 83}, {"atoms": "Sc6–F9", "group": "F", "length_ang": 1.957, "bond_order": 0.59, "charge": -0.65, "hydrogen_bonds_accepted": 0, "angle_from_the_leaving_atom": 155}, {"atoms": "Sc6–F10", "group": "F", "length_ang": 1.922, "bond_order": 0.67, "charge": -0.61, "hydrogen_bonds_accepted": 0, "angle_from_the_leaving_atom": 103}, {"atoms": "Sc6–F11", "group": "F", "length_ang": 2.789, "bond_order": 0.1, "charge": -0.69, "hydrogen_bonds_accepted": 3, "angle_from_the_leaving_atom": 75}, {"atoms": "Sc6–O12", "group": "OH", "length_ang": 2.055, "bond_order": 0.55, "charge": -0.88, "hydrogen_bonds_accepted": 2, "angle_from_the_leaving_atom": 85}]}, {"point": "intermediate 2", "what": "an intermediate with the bond whole, and a new group other than water on the metal", "molecules": "Sc₂H₁₂O₈F₃⁻ + H₂O", "free_energy_at_25_C_kJ_per_mol": {"ωB97M-V": -145.2, "PBE0-D3(BJ)": -115.1, "r²SCAN-D4": -143.2, "LC-ωPBE-D3(BJ)": -126.6, "ωB97M-V in C-PCM": -185.4}, "energy_without_thermal_terms_by_ωB97M-V_kJ_per_mol": -253.2, "centre": "Sc6", "centre's_charge": 1.4, "centre's_neighbours": [{"atoms": "Sc6–O5", "group": "OH(Sc), which leaves", "length_ang": 2.129, "bond_order": 0.41, "charge": -0.87, "hydrogen_bonds_accepted": 0}, {"atoms": "Sc6–O7", "group": "OH₂", "length_ang": 2.266, "bond_order": 0.27, "charge": -0.76, "hydrogen_bonds_accepted": 0, "angle_from_the_leaving_atom": 90}, {"atoms": "Sc6–O8", "group": "OH₂", "length_ang": 2.24, "bond_order": 0.29, "charge": -0.76, "hydrogen_bonds_accepted": 0, "angle_from_the_leaving_atom": 80}, {"atoms": "Sc6–F9", "group": "F", "length_ang": 1.964, "bond_order": 0.6, "charge": -0.65, "hydrogen_bonds_accepted": 0, "angle_from_the_leaving_atom": 92}, {"atoms": "Sc6–F10", "group": "F", "length_ang": 1.993, "bond_order": 0.53, "charge": -0.64, "hydrogen_bonds_accepted": 1, "angle_from_the_leaving_atom": 90}, {"atoms": "Sc6–F11", "group": "F", "length_ang": 1.978, "bond_order": 0.58, "charge": -0.66, "hydrogen_bonds_accepted": 0, "angle_from_the_leaving_atom": 168}]}, {"point": "saddle 3", "what": "Between the two ends of its descents, H23 moves from O12 to O5 and H24 moves from O3 to O12.", "unstable_mode_per_cm": "868i", "that_mode_mostly_changes": ["O12–H24", "O3–H24"], "free_energy_at_25_C_kJ_per_mol": {"ωB97M-V": -100.7, "PBE0-D3(BJ)": -82.8, "r²SCAN-D4": -113.1, "LC-ωPBE-D3(BJ)": -90.7, "ωB97M-V in C-PCM": -137.1}, "energy_without_thermal_terms_by_ωB97M-V_kJ_per_mol": -190.5, "note": "By ωB97M-V, with the thermal terms, it lies under a neighbouring minimum, and so is no barrier from that side.", "centre": "Sc6", "centre's_charge": 1.42, "centre's_neighbours": [{"atoms": "Sc6–O5", "group": "OH₂(Sc), which leaves", "length_ang": 2.292, "bond_order": 0.24, "charge": -0.74, "hydrogen_bonds_accepted": 0}, {"atoms": "Sc6–O7", "group": "OH₂", "length_ang": 2.222, "bond_order": 0.3, "charge": -0.77, "hydrogen_bonds_accepted": 0, "angle_from_the_leaving_atom": 80}, {"atoms": "Sc6–O8", "group": "OH₂", "length_ang": 2.225, "bond_order": 0.3, "charge": -0.76, "hydrogen_bonds_accepted": 0, "angle_from_the_leaving_atom": 85}, {"atoms": "Sc6–F9", "group": "F", "length_ang": 1.957, "bond_order": 0.59, "charge": -0.65, "hydrogen_bonds_accepted": 0, "angle_from_the_leaving_atom": 85}, {"atoms": "Sc6–F10", "group": "F", "length_ang": 1.955, "bond_order": 0.6, "charge": -0.65, "hydrogen_bonds_accepted": 0, "angle_from_the_leaving_atom": 90}, {"atoms": "Sc6–F11", "group": "F", "length_ang": 1.954, "bond_order": 0.62, "charge": -0.64, "hydrogen_bonds_accepted": 0, "angle_from_the_leaving_atom": 171}], "other_changing_bonds": [{"atoms": "O3–H24", "length_ang": 1.171, "bond_order": 0.46}, {"atoms": "O5–H23", "length_ang": 1.094, "bond_order": 0.54}, {"atoms": "O12–H23", "length_ang": 1.378, "bond_order": 0.29}, {"atoms": "O12–H24", "length_ang": 1.255, "bond_order": 0.39}]}, {"point": "intermediate 3", "what": "an intermediate with the bond whole, and a new group other than water on the metal", "molecules": "Sc₂H₁₀O₇F₃⁻ + 2 H₂O", "free_energy_at_25_C_kJ_per_mol": {"ωB97M-V": -100.2, "PBE0-D3(BJ)": -85.1, "r²SCAN-D4": -108.5, "LC-ωPBE-D3(BJ)": -86.4, "ωB97M-V in C-PCM": -132.0}, "energy_without_thermal_terms_by_ωB97M-V_kJ_per_mol": -214.3, "centre": "Sc6", "centre's_charge": 1.44, "centre's_neighbours": [{"atoms": "Sc6–O5", "group": "OH₂(Sc), which leaves", "length_ang": 2.339, "bond_order": 0.22, "charge": -0.7, "hydrogen_bonds_accepted": 0}, {"atoms": "Sc6–O7", "group": "OH₂", "length_ang": 2.221, "bond_order": 0.3, "charge": -0.75, "hydrogen_bonds_accepted": 0, "angle_from_the_leaving_atom": 86}, {"atoms": "Sc6–O8", "group": "OH₂", "length_ang": 2.214, "bond_order": 0.31, "charge": -0.76, "hydrogen_bonds_accepted": 0, "angle_from_the_leaving_atom": 79}, {"atoms": "Sc6–F9", "group": "F", "length_ang": 1.948, "bond_order": 0.61, "charge": -0.64, "hydrogen_bonds_accepted": 0, "angle_from_the_leaving_atom": 86}, {"atoms": "Sc6–F10", "group": "F", "length_ang": 1.972, "bond_order": 0.56, "charge": -0.62, "hydrogen_bonds_accepted": 1, "angle_from_the_leaving_atom": 86}, {"atoms": "Sc6–F11", "group": "F", "length_ang": 1.939, "bond_order": 0.64, "charge": -0.62, "hydrogen_bonds_accepted": 0, "angle_from_the_leaving_atom": 172}]}, {"point": "saddle 4", "what": "Between the two ends of its descents, Sc6–O5 breaks.", "unstable_mode_per_cm": "47i", "that_mode_mostly_changes": ["O5–Sc6"], "free_energy_at_25_C_kJ_per_mol": {"ωB97M-V": -92.4, "PBE0-D3(BJ)": -69.8, "r²SCAN-D4": -94.9, "LC-ωPBE-D3(BJ)": -76.9, "ωB97M-V in C-PCM": -123.5}, "energy_without_thermal_terms_by_ωB97M-V_kJ_per_mol": -195.5, "centre": "Sc6", "centre's_charge": 1.45, "centre's_neighbours": [{"atoms": "Sc6–O5", "group": "OH₂(Sc), which leaves", "length_ang": 2.808, "bond_order": 0.08, "charge": -0.71, "hydrogen_bonds_accepted": 0}, {"atoms": "Sc6–O7", "group": "OH₂", "length_ang": 2.224, "bond_order": 0.3, "charge": -0.77, "hydrogen_bonds_accepted": 0, "angle_from_the_leaving_atom": 86}, {"atoms": "Sc6–O8", "group": "OH", "length_ang": 2.073, "bond_order": 0.49, "charge": -0.91, "hydrogen_bonds_accepted": 2, "angle_from_the_leaving_atom": 61}, {"atoms": "Sc6–F9", "group": "F", "length_ang": 1.956, "bond_order": 0.6, "charge": -0.65, "hydrogen_bonds_accepted": 0, "angle_from_the_leaving_atom": 87}, {"atoms": "Sc6–F10", "group": "F", "length_ang": 1.928, "bond_order": 0.66, "charge": -0.62, "hydrogen_bonds_accepted": 0, "angle_from_the_leaving_atom": 170}, {"atoms": "Sc6–F11", "group": "F", "length_ang": 1.997, "bond_order": 0.5, "charge": -0.62, "hydrogen_bonds_accepted": 1, "angle_from_the_leaving_atom": 78}], "other_imaginary_modes_counted_as_real_per_cm": ["40i"]}, {"point": "the products' complex", "molecules": "ScH₈O₆⁻ + ScH₆O₃F₃", "free_energy_at_25_C_kJ_per_mol": {"ωB97M-V": -121.3, "PBE0-D3(BJ)": -93.5, "r²SCAN-D4": -121.6, "LC-ωPBE-D3(BJ)": -105.2, "ωB97M-V in C-PCM": -163.3}, "energy_without_thermal_terms_by_ωB97M-V_kJ_per_mol": -210.6, "centre": "Sc6", "centre's_charge": 1.41, "centre's_neighbours": [{"atoms": "Sc6–O5", "group": "OH(Sc), which leaves", "length_ang": 4.212, "bond_order": 0, "charge": -0.88, "hydrogen_bonds_accepted": 1}, {"atoms": "Sc6–O7", "group": "OH₂", "length_ang": 2.213, "bond_order": 0.32, "charge": -0.76, "hydrogen_bonds_accepted": 0}, {"atoms": "Sc6–O8", "group": "OH₂", "length_ang": 2.213, "bond_order": 0.32, "charge": -0.77, "hydrogen_bonds_accepted": 0}, {"atoms": "Sc6–F9", "group": "F", "length_ang": 1.965, "bond_order": 0.59, "charge": -0.66, "hydrogen_bonds_accepted": 0}, {"atoms": "Sc6–F10", "group": "F", "length_ang": 1.963, "bond_order": 0.59, "charge": -0.66, "hydrogen_bonds_accepted": 0}, {"atoms": "Sc6–F11", "group": "F", "length_ang": 1.963, "bond_order": 0.59, "charge": -0.66, "hydrogen_bonds_accepted": 0}, {"atoms": "Sc6–O13", "group": "OH₂", "length_ang": 2.218, "bond_order": 0.32, "charge": -0.76, "hydrogen_bonds_accepted": 0}]}], "barrier": {"at_25_C_kJ_per_mol": {"ωB97M-V": 52.8, "PBE0-D3(BJ)": 45.3, "r²SCAN-D4": 48.3, "LC-ωPBE-D3(BJ)": 49.7, "ωB97M-V in C-PCM": 61.9}, "range_over_the_methods_kJ_per_mol": 16.6, "that_range_as_percent_of_ωB97M-V's_barrier": 31, "by_ωB97M-V_it_runs": "from intermediate 2 to saddle 4", "its_parts_by_ωB97M-V_kJ_per_mol": {"energy_in_a_vacuum": 46.5, "the_continuum": 11.3, "zero_point_energy": -3.9, "thermal_enthalpy": -0.8, "minus_T_times_entropy": -0.3}, "the_same_rise_by_the_structures'_B3LYP-D4_kJ_per_mol": 47.1}, "rates": [{"celsius": 25, "barrier_by_ωB97M-V_kJ_per_mol": 52.8, "log10_of_the_rate_per_second_with_1_mol_per_L_of_etchant": {"ωB97M-V": 3.5, "PBE0-D3(BJ)": 4.9, "r²SCAN-D4": 4.3, "LC-ωPBE-D3(BJ)": 4.1, "ωB97M-V in C-PCM": 1.9}}, {"celsius": 80, "barrier_by_ωB97M-V_kJ_per_mol": 53.0, "log10_of_the_rate_per_second_with_1_mol_per_L_of_etchant": {"ωB97M-V": 5.0, "PBE0-D3(BJ)": 6.1, "r²SCAN-D4": 5.7, "LC-ωPBE-D3(BJ)": 5.5, "ωB97M-V in C-PCM": 3.7}}], "another_path": {"mechanism": "binding first: the metal takes a new group, beside its waters or in place of one, and the bond breaks afterwards", "points": ["the reactants' complex", "saddle 1", "intermediate 1", "saddle 2", "intermediate 2", {"point": "saddle 5", "what": "Between the two ends of its descents, Sc6–O5 breaks and H21 moves from O8 to O5.", "unstable_mode_per_cm": "745i", "that_mode_mostly_changes": ["O8–H21", "O5–H21"], "free_energy_at_25_C_kJ_per_mol": {"ωB97M-V": -91.7, "PBE0-D3(BJ)": -70.5, "r²SCAN-D4": -100.6, "LC-ωPBE-D3(BJ)": -77.4, "ωB97M-V in C-PCM": -122.9}, "energy_without_thermal_terms_by_ωB97M-V_kJ_per_mol": -189.9, "centre": "Sc6", "centre's_charge": 1.43, "centre's_neighbours": [{"atoms": "Sc6–O5", "group": "OH₂(Sc), which leaves", "length_ang": 2.566, "bond_order": 0.13, "charge": -0.77, "hydrogen_bonds_accepted": 0}, {"atoms": "Sc6–O7", "group": "OH", "length_ang": 2.086, "bond_order": 0.49, "charge": -0.91, "hydrogen_bonds_accepted": 1, "angle_from_the_leaving_atom": 85}, {"atoms": "Sc6–O8", "group": "OH", "length_ang": 2.161, "bond_order": 0.38, "charge": -0.89, "hydrogen_bonds_accepted": 1, "angle_from_the_leaving_atom": 60}, {"atoms": "Sc6–F9", "group": "F", "length_ang": 2.018, "bond_order": 0.49, "charge": -0.64, "hydrogen_bonds_accepted": 1, "angle_from_the_leaving_atom": 78}, {"atoms": "Sc6–F10", "group": "F", "length_ang": 1.932, "bond_order": 0.66, "charge": -0.62, "hydrogen_bonds_accepted": 0, "angle_from_the_leaving_atom": 163}, {"atoms": "Sc6–F11", "group": "F", "length_ang": 2.007, "bond_order": 0.48, "charge": -0.63, "hydrogen_bonds_accepted": 1, "angle_from_the_leaving_atom": 93}], "other_changing_bonds": [{"atoms": "O5–H21", "length_ang": 1.155, "bond_order": 0.46}, {"atoms": "O8–H21", "length_ang": 1.274, "bond_order": 0.36}]}, "the products' complex"], "barrier_at_25_C_kJ_per_mol": {"ωB97M-V": 53.5, "PBE0-D3(BJ)": 44.6, "r²SCAN-D4": 42.6, "LC-ωPBE-D3(BJ)": 49.2, "ωB97M-V in C-PCM": 62.6}}, "net_reaction": {"about": "That bond's reaction with the neutral reagent, between separate molecules in the continuum with no explicit water, each at 1 mol/L but for water, which is pure. The form of [OH][Sc]([OH])(<-[OH2])[O][Sc]([OH])(<-[OH2])[F] that is used has OH(Sc) and OH(Sc)(Sc) in place of the named form's O(Sc)(Sc) and OH₂(Sc), since none was found that is clearly lower by ωB97M-V. Against eight measured equilibria, ωB97M-V's net reactions are 28 kJ/mol (109%) too favourable for the four in which HF replaces a borate's OH, and 6 (47%) off on average for the rest. Against the NBS tables (Wagman et al., J. Phys. Chem. Ref. Data 11, Suppl. 2, 1982), ωB97M-V in SMD hydrates a lone HF 14 kJ/mol (43%) too weakly, and a water 4 kJ/mol (16%) too strongly, which by itself makes the side with HF too high.", "smiles": "F + [OH][Sc]([OH])(<-[OH2])[O][Sc]([OH])(<-[OH2])[F] >> [OH][Sc](<-[OH2])([F])[F] + [OH][Sc]([OH])([OH])<-[OH2]", "free_energy_at_25_C_kJ_per_mol": {"ωB97M-V": -32.3, "PBE0-D3(BJ)": -25.4, "r²SCAN-D4": -30.0, "LC-ωPBE-D3(BJ)": -31.4, "CCSD(T)": -27.7, "ωB97M-V in C-PCM": -21.5}, "energy_without_thermal_terms_by_ωB97M-V_kJ_per_mol": -14.3}, "other_saddles_or_held_points": {"about": "These are the structures' own B3LYP-D4 energies, with no thermal terms, above the reactants' complex. None is on the paths above.", "list": [{"between": ["the products' complex", "intermediate 1"], "is_a_saddle": false, "energy_kJ_per_mol": 8.8, "changing_bonds_ang": ["O–Sc 3.74"]}]}, "starts_in_the_search": 9780, "series": ["M(OH)F(H₂O)–OM(OH)₂(H₂O), in which what changes is the element M", "Sc(OH)F(H₂O)–OSc(OH)₂(H₂O) with each etchant"], "structures_ang": {"the separate cluster": ["O 1.640 -1.200 -2.056", "Sc 1.354 0.301 -0.871", "O 2.395 1.868 -1.293", "O 1.647 -0.334 1.131", "O -0.656 0.709 -0.773", "Sc -1.919 0.126 0.752", "O -3.377 -0.952 0.058", "O -0.684 -0.930 1.917", "F -2.550 1.676 1.696", "H 2.375 -1.368 -2.662", "H 3.114 1.994 -1.928", "H 2.114 0.226 1.771", "H 0.742 -0.618 1.553", "H -4.328 -0.797 0.132", "H -1.057 1.171 -1.527", "H -0.810 -1.872 2.100"], "the reactants' complex": ["O 1.276 1.995 0.801", "Sc -0.669 1.759 1.176", "O -1.543 3.102 2.299", "O -1.260 2.657 -0.713", "O -1.430 0.031 0.298", "Sc -0.219 -1.596 -0.271", "O -0.691 -1.081 -2.389", "O 0.331 -1.774 1.683", "F -1.588 -2.973 -0.391", "F -0.879 1.376 -2.781", "F 3.436 -1.813 -0.925", "O -0.164 0.431 2.853", "O 1.463 -0.210 -0.713", "O 1.314 -3.062 -0.890", "H 1.919 2.047 1.522", "H 1.546 0.602 -0.140", "H -1.092 2.139 -1.595", "H -1.065 3.591 -0.880", "H -1.484 -1.492 -2.764", "H 0.065 -0.501 2.468", "H -0.771 -0.076 -2.575", "H -2.457 3.414 2.243", "H -2.135 0.190 -0.348", "H -0.849 0.296 3.525", "H 1.178 -2.176 1.921", "H 2.343 -0.688 -0.760", "H 2.254 -2.634 -0.945", "H 1.171 -3.554 -1.712"], "saddle 1": ["O 1.173 -3.282 -0.561", "Sc 0.684 -1.421 -1.079", "O 1.402 -1.485 -2.955", "O 2.493 -0.421 -0.303", "O -0.043 -0.976 0.917", "Sc -0.165 0.769 1.971", "O -2.256 0.781 1.406", "O -0.558 2.944 2.088", "F -0.262 0.264 3.813", "F -0.376 2.685 -0.339", "F -3.127 -0.567 -0.453", "O -1.400 -1.978 -1.555", "O 1.777 1.144 1.607", "O -0.052 0.607 -1.705", "H 1.559 -3.909 -1.187", "H 1.881 -2.262 -3.272", "H -2.777 1.595 1.456", "H 2.285 0.247 0.444", "H -2.628 0.220 0.616", "H 0.146 3.482 2.481", "H 2.128 2.044 1.551", "H -0.721 -1.625 1.161", "H -1.630 -2.903 -1.386", "H -2.126 -1.410 -1.105", "H -0.495 3.061 1.072", "H 3.031 0.050 -0.956", "H -0.180 1.444 -1.146", "H 0.236 0.901 -2.581"], "intermediate 1": ["O 1.667 1.042 0.980", "Sc 0.331 1.467 -0.492", "O 0.936 3.325 -0.882", "O -1.163 1.883 1.058", "O -0.674 -0.382 -0.589", "Sc -1.091 -1.824 0.913", "O -2.049 -0.327 1.960", "O 0.287 -3.088 -0.351", "F -1.126 -3.232 2.297", "F -2.653 -2.512 -0.066", "F 2.016 -1.868 -1.700", "O -1.254 1.946 -2.095", "O 0.856 -1.216 1.899", "O 1.597 0.546 -2.024", "H 2.608 1.012 0.759", "H 0.583 3.923 -1.554", "H -1.544 1.018 1.487", "H -0.912 2.472 1.784", "H -2.057 -0.364 2.927", "H 1.001 -2.600 -0.893", "H 1.224 -0.320 1.576", "H -0.766 -0.741 -1.483", "H -2.082 1.441 -2.069", "H -1.509 2.871 -2.237", "H 0.732 -3.829 0.084", "H 0.815 -1.160 2.864", "H 1.796 -0.461 -1.898", "H 2.432 0.978 -2.255"], "saddle 2": ["O 0.922 -2.556 2.885", "Sc -1.015 -0.086 0.989", "O 1.238 0.546 0.932", "O -1.258 2.115 1.044", "O -1.018 0.270 -1.124", "Sc 0.450 1.219 -2.284", "O -0.077 -2.009 0.392", "O 0.533 -0.790 -3.350", "F 2.275 1.552 -2.907", "F -0.584 2.099 -3.645", "F 1.746 -0.973 -1.148", "O 0.548 2.584 -0.751", "O -2.915 -0.631 1.056", "O -0.671 -0.419 2.967", "H 0.365 -2.406 1.182", "H 1.639 -0.036 0.237", "H -1.075 2.560 1.886", "H 0.648 -1.771 -0.253", "H 0.322 -1.770 3.056", "H 0.521 -3.297 3.363", "H 1.072 -0.826 -4.156", "H 1.230 1.432 0.496", "H -0.595 2.484 0.369", "H 1.045 3.408 -0.850", "H 1.093 -1.171 -2.617", "H -1.516 -0.408 -1.603", "H -3.496 -0.556 0.287", "H -1.429 -0.564 3.550"], "intermediate 2": ["O -0.188 2.038 1.194", "Sc -0.566 0.028 1.282", "O 1.190 -2.715 -0.442", "O 1.414 -0.566 1.233", "O -0.690 -0.053 -0.831", "Sc 0.630 0.637 -2.352", "O 2.349 0.550 -0.878", "O 0.186 2.567 -1.304", "F -0.839 0.810 -3.645", "F 1.112 -1.249 -2.775", "F 1.921 1.597 -3.502", "O -1.141 -2.201 0.931", "O -2.832 0.401 1.091", "O -0.938 -0.223 3.230", "H -0.795 2.654 1.627", "H 1.150 -2.260 -1.313", "H 1.953 -0.579 2.035", "H 2.063 0.141 0.010", "H 2.731 1.414 -0.666", "H 0.034 2.430 -0.299", "H 0.840 3.277 -1.389", "H -1.171 -2.749 1.730", "H -1.219 -0.792 -1.162", "H -0.406 -2.572 0.380", "H -3.423 -0.005 1.744", "H -3.238 0.232 0.226", "H 1.436 -1.990 0.187", "H -1.563 -0.822 3.658"], "saddle 3": ["O -1.958 1.111 0.800", "Sc -0.639 -0.371 1.326", "O 0.552 -2.193 1.299", "O 1.048 0.754 1.524", "O -0.140 -0.346 -0.998", "Sc 0.502 1.472 -2.237", "O 2.072 1.520 -0.666", "O -0.640 2.653 -0.738", "F -1.170 1.185 -3.212", "F 1.649 0.328 -3.332", "F 1.076 3.162 -3.032", "O 1.484 -2.195 -0.930", "O -2.242 -1.817 0.516", "O -1.221 -0.567 3.212", "H -2.469 1.559 1.488", "H 2.391 -1.855 -0.908", "H 1.678 0.571 2.234", "H 1.719 1.203 0.254", "H 2.862 0.990 -0.853", "H -1.202 2.086 -0.085", "H -0.125 3.266 -0.192", "H 0.113 -3.034 1.486", "H 0.615 -1.135 -1.068", "H 1.072 -2.281 0.253", "H -3.165 -1.539 0.626", "H -0.926 -0.708 -1.438", "H -2.210 -2.744 0.799", "H -0.728 -1.076 3.870"], "intermediate 3": ["O -2.157 0.892 0.935", "Sc -0.830 -0.531 1.546", "O -1.065 -2.503 1.182", "O 1.136 0.032 1.553", "O -0.528 -0.489 -0.875", "Sc 0.325 1.343 -2.053", "O 1.234 1.975 -0.127", "O -1.485 2.224 -1.132", "F -0.708 0.687 -3.569", "F 1.941 0.246 -2.320", "F 0.883 3.015 -2.859", "O 0.595 -2.878 -0.899", "O 2.760 -1.273 -0.211", "O -1.226 -0.533 3.479", "H -2.710 1.349 1.584", "H 0.051 -2.942 -0.067", "H 1.565 0.203 2.404", "H 0.852 2.764 0.284", "H 1.239 1.252 0.592", "H -2.254 2.325 -1.712", "H -1.814 1.730 -0.287", "H -1.211 -3.116 1.916", "H -0.070 -1.365 -1.064", "H 1.458 -2.498 -0.611", "H 2.576 -0.729 -1.008", "H -1.433 -0.610 -1.210", "H 2.223 -0.825 0.493", "H -1.345 0.252 4.032"], "saddle 4": ["O 1.103 -0.886 -1.441", "Sc 1.102 -1.041 0.592", "O 2.366 0.482 0.996", "O -0.768 -2.307 0.382", "O -0.554 0.461 0.892", "Sc -2.442 0.974 -1.124", "O -0.868 0.289 -2.539", "O -1.071 2.455 -0.649", "F -3.674 1.470 0.311", "F -3.520 1.559 -2.611", "F -2.672 -0.986 -0.814", "O 1.716 2.541 -0.741", "O 0.592 -1.291 2.836", "O 2.291 -2.628 0.740", "H 1.899 -0.496 -1.829", "H 1.958 1.810 -0.118", "H -0.657 -3.165 -0.054", "H 3.318 0.311 0.996", "H -0.493 0.993 -3.089", "H -1.419 3.243 -0.207", "H -0.573 1.379 0.480", "H -0.059 -0.189 -2.108", "H -0.957 0.530 1.770", "H 0.730 2.543 -0.751", "H 0.364 -2.188 3.129", "H -1.520 -1.851 -0.085", "H 1.279 -0.987 3.449", "H 2.529 -3.026 1.588"], "the products' complex": ["O 2.818 -2.074 0.095", "Sc 1.182 -0.997 -0.417", "O -0.336 -0.111 -1.532", "O 0.043 -1.479 1.218", "O 1.732 0.825 0.333", "Sc -2.103 2.133 1.482", "O -1.075 0.431 2.455", "O -2.318 0.734 -0.220", "F -1.692 3.129 3.125", "F -3.881 1.516 2.038", "F -2.716 3.663 0.417", "O 0.424 -2.947 -1.428", "O -0.107 2.554 0.610", "O 2.354 -0.677 -2.391", "H 3.554 -2.270 -0.499", "H -0.155 -2.861 -2.202", "H -0.498 -2.280 1.215", "H -0.630 -0.359 1.956", "H -0.526 0.620 3.229", "H -1.516 0.377 -0.780", "H -2.932 -0.006 -0.108", "H -0.549 -0.338 -2.446", "H 3.027 -1.327 -2.646", "H 1.085 -3.615 -1.668", "H 0.651 1.858 0.509", "H 2.401 0.882 1.029", "H -0.076 3.115 -0.178", "H 1.841 -0.499 -3.195"], "saddle 5": ["O 2.128 0.132 -1.162", "Sc 1.382 -0.762 0.673", "O 2.548 0.282 1.898", "O 0.095 -1.938 -0.789", "O -0.054 0.902 0.597", "Sc -1.522 1.316 -1.466", "O 0.229 1.010 -2.558", "O -0.431 2.946 -0.559", "F -2.860 1.405 0.043", "F -2.594 2.170 -2.827", "F -1.948 -0.633 -1.682", "O -0.125 -1.496 2.140", "O -2.639 -0.616 1.775", "O 2.443 -2.452 0.739", "H 2.787 0.835 -1.059", "H -1.071 -1.198 2.017", "H 0.564 -2.318 -1.546", "H 3.356 -0.095 2.271", "H 0.140 0.396 -3.301", "H 0.306 3.293 -1.081", "H -0.040 1.971 0.161", "H 1.361 0.518 -1.771", "H -0.640 0.961 1.366", "H -0.156 -2.457 2.265", "H -3.044 -0.321 2.604", "H -0.708 -1.482 -1.164", "H -2.753 0.140 1.144", "H 3.247 -2.510 1.273"]}, "run_times": ["search by a learned potential (OrbMol-v2) plus a model of solvation (28 atoms): 856 s on 32 vCPUs (AMD EPYC).", "convergence of saddles, with the descents to their ends, by B3LYP-D4 in C-PCM water, in PySCF, 12 runs (28 atoms): 467 to 1,438 s each on 16 vCPUs (AMD EPYC).", "relaxation of the lowest candidates by B3LYP-D4 in C-PCM water, in PySCF, 11 runs (28 atoms): 162 to 726 s each on 16 vCPUs (AMD EPYC, Intel Xeon).", "search by a learned potential (OrbMol-v2) plus a model of solvation, 8 runs (12 to 28 atoms): 80 to 3,102 s each on 16 vCPUs (AMD EPYC, Intel Xeon).", "vibrations by B3LYP-D4 in C-PCM water, in PySCF, 14 runs (28 atoms): 724 to 1,719 s each on 32 vCPUs (AMD EPYC, Intel Xeon).", "def2-TZVPD single points in PySCF, in four functionals in SMD water, and in ωB97M-V also in C-PCM and a vacuum, 23 runs (28 atoms): 812 to 1,415 s each on 8 vCPUs (AMD EPYC, Intel Xeon).", "relaxation of the lowest candidates by B3LYP-D4 in C-PCM water, in PySCF, 2 runs (16 atoms): 301 to 351 s each on 8 vCPUs (AMD EPYC).", "vibrations by B3LYP-D4 in C-PCM water, in PySCF, 2 runs (16 atoms): 289 to 435 s each on 16 vCPUs (AMD EPYC, Intel Xeon).", "def2-TZVPD single points in PySCF, in four functionals in SMD water, and in ωB97M-V also in C-PCM and a vacuum, 7 runs (2 to 16 atoms): 11 to 655 s each on 4 vCPUs (AMD EPYC, Intel Xeon).", "relaxation of the lowest candidates by B3LYP-D4 in C-PCM water, in PySCF, 7 runs (2 to 12 atoms): 12 to 150 s each on 4 vCPUs (AMD EPYC, Intel Xeon).", "vibrations by B3LYP-D4 in C-PCM water, in PySCF, 6 runs (2 to 12 atoms): 7 to 189 s each on 4 vCPUs (AMD EPYC, Intel Xeon).", "search by a learned potential (OrbMol-v2) plus a model of solvation, 3 runs (2 to 10 atoms): 11 to 258 s each on 4 vCPUs (AMD EPYC)."]}